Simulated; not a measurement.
{"formula": "CuS", "space_group": "P6_3/mmc", "property": "an error bar on a formation energy", "method": {"name": "BEEF-vdW's ensemble, starting from the crystal as relaxed in r²SCAN", "program": "VASP 6.6.1", "settings": {"compare": "elements"}, "run_in": "BEEF-vdW", "as_run": ["Energies in BEEF-vdW, by VASP. Each spread is one standard deviation over its ensemble of functionals, with the structures and densities held.", "The crystal was relaxed again in BEEF-vdW, without spin, as its ground state had no moments, and its volume grew by 5.9%."], "by_quantity": ["formation energy: BEEF-vdW, with its ensemble's spread"], "in_general": "The crystal, its elements and competing phases are relaxed in BEEF-vdW, which has an ensemble of variants (Wellendorff et al., 2012). All variants are GGAs with the same dispersion, so their spread misses shared errors. Of our 124 nonmagnetic compounds, 65% had a measured enthalpy within one spread. BEEF-vdW's formation enthalpies averaged 0.18 eV per atom too shallow for insulators, 0.12 for carbides, nitrides and borides, and about right for intermetallics. VASP gives the energies, their parts, forces and stresses, and ASE makes the ensemble's members from the parts. Our own scripts step the structures to their minima, take differences between phases, and work out the members' spread and shares."}, "notes": ["Energies in BEEF-vdW, by VASP. Each spread is one standard deviation over its ensemble of functionals, with the structures and densities held.", "It wasn't set against any competing phase."], "structure": {"cell": {"a": 3.771, "c": 16.34}, "sites": [["Cu", "2c", "1/3", "2/3", 0.25], ["Cu", "4f", "1/3", "2/3", 0.6071], ["S", "2d", "1/3", "2/3", 0.75], ["S", "4e", 0, 0, 0.0643]], "relaxed_in": "r²SCAN", "starting_structure": "a measured one from the Crystallography Open Database"}, "values": {"formation_energy_in_BEEF-vdW_in_eV_per_atom": -0.196, "spread_of_the_formation_energy_over_BEEF-vdW's_ensemble_in_eV_per_atom": 0.099}, "notes_on_the_results": {"notes": ["The crystal was relaxed again in BEEF-vdW, without spin, as its ground state had no moments, and its volume grew by 5.9%.", "Formation energy: −0.196 eV per atom, with a spread of 0.099, from fcc Cu (space group Fm-3m) and orthorhombic S₈ (space group Fddd)."], "on_the_method": {"uncertainty_of_the_calculation": {"formation energy": "0.1 eV per atom"}}}, "run_times": {"this_calculation": ["VASP, BEEF-vdW single point, 2 runs (12 atoms): 36 s (50 k-points, light settings) and 2.2 min (300 k-points) on 16 vCPUs (AMD EPYC).", "The learned potential PET-OMat, finite-difference Hessian to precondition DFT's relaxation (12 atoms): 14 s on 4 vCPUs (Intel Xeon).", "VASP, BEEF-vdW relaxation (12 atoms, 128 k-points, 4 steps): 3.8 min on 16 vCPUs (AMD EPYC).", "VASP, BEEF-vdW single point with its error ensemble, 2 runs: 12 s (1 atom, 20×20×20 k-mesh) and 1.9 min (12 atoms, 300 k-points) on 16 vCPUs.", "VASP, BEEF-vdW single point with its error ensemble (32 atoms, 32 k-points): 2.8 min on 32 vCPUs (AMD EPYC).", "Together these used 3.8 vCPU-hours."]}}